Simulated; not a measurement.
{"material": "ZrO2 with Ga on 12.5% of the cation sites and compensating vacancies on 3.12% of the O sites, stress-free", "series": ["Fluorite oxides with 4 Ga on cation sites and 2 anion vacancies, in a cell of 32 formula units, stress-free: the host changes", "ZrO2 with 4 X on cation sites and 2 anion vacancies, in a cell of 32 formula units, stress-free: the element X changes", "ZrO2 with 2n Ga on cation sites and n anion vacancies, in a cell of 32 formula units, stress-free: the number n changes"], "method": "Plane-wave PAW DFT in our DFT code, with static nuclei, in a neutral periodic cell of 32 formula units, Zr28Ga4O62. Structures were searched with the learned potential PET-MAD, which also proposed the steps, and relaxed on r²SCAN+rVV10's forces at the k-point (¼, ¼, ¼). Values in r²SCAN, PBEsol and LDA are each relaxed again in that functional, on its own lattice, and HSE06's are single points on the r²SCAN+rVV10 structures. Energies, gaps and charges are taken on four k-points that include Γ, after a search for lower electronic states, which also tries spin in the main method, and in the others if the gap is narrow. A gap is between the last filled and the first empty level there, a defect's included. The smooth cutoff is centred at 570 eV, or 510 eV in HSE06. The cell's edges are free and its angles held. The polar phase's long axis is a, its polar and spacer layers alternate along b, and its polar axis is c. Space groups are those of the pure oxides. The starting state was tested for a plateau by relaxing its atoms further, towards 0.001 eV/Å, and then its cell if they moved, and any fall of over 0.5 meV per formula unit was kept. The reversed states and any minimum on a route weren't tested so. The cations are in one fixed quasi-random arrangement. Coordinations are Hoppe's effective ones, with their weighted bond lengths. The dopants' and vacancies' sites aren't searched again in the reversed state, so it can differ in energy. Uniform reversal is a climbing elastic band on which the rows of anions along c are held in step, as is the ions' net shift along a and b. The atoms are otherwise free. A barrier is its top over the starting state. That top wasn't tested for a second unstable direction, so a lower way may lie beside it. The polarisation is half the charge that a reversal moves along c, by Berry phases. Those phases, and the images' and the reversed state's energies, are at (¼, ¼, ¼). The steepest slope is the field along c at which the band's own path would run downhill throughout. Nothing is relaxed in a field, so it only estimates the intrinsic coercive field. Real films switch by nuclei and moving walls, at lower fields. The free path holds no atoms, and its barrier depends on the cell's size. It was searched with PET-MAD, on which its way between the saddles rests. The other methods have only the saddle that is highest in the main one.", "known_errors": ["The checks against measurements give mean differences, for r²SCAN+rVV10 unless another method is named. Our marks were set beforehand. A value's is in brackets, and changes between compositions or stresses have to be within 50% of their size, with 80% going the right way.", "The polarisation by the tetragonal route, against spontaneous ones inferred from Y-doped HfO2 films: 12% off on 3 values (mark 20%). This met our marks.", "That polarisation, against √3 times the remanent one of (111) HfO2 films with Ce, Y or Zr: 2.1 times as large on 5 values (mark 20%); the changes are 46% off; 2 of 2 go the right way. This missed our marks. A remanent value counts only the part of a film that is polar and switches.", "The steepest slope of a uniform reversal's energy against its polarisation, on the route where it's least, against the coercive fields along c of (111) HfO2 films with Ce, Y or Zr: 7.7 times as large on 5 values (mark 50%). This missed our marks. Films switch by nuclei and moving walls.", "Barriers have no measured values. Other dopants weren't checked, nor the effects of vacancies or strain.", "VASP's r²SCAN+rVV10 differs by 4% on 22 barriers (of 74 meV per formula unit on average).", "In undoped crystals, on 24 barriers (of 106 meV per formula unit on average), the differences from the RPA are 5% for r²SCAN+rVV10, 7% for r²SCAN, 5% for PBEsol, 9% for LDA and 12% for HSE06.", "The free path is searched twice, the second time harder, and the lower sound one is kept. ", "Our DFT code warns that the Berry phases' mesh is coarse, but 2×2×4 k-points changed 15 polarisations by 0.3% at most.", "Another quasi-random arrangement of the dopants changed 48 uniform barriers by 11% on average, and 37 meV per formula unit at most."], "doubts": ["Some of these results are doubtful; see the notes after them."], "starting_state": {"r²SCAN+rVV10": {"a_b_c_A": [5.262, 5.043, 5.077], "volume_per_cation_site_A3": 33.68, "by_element": {"Ga": {"coordination": 5.1, "bond_A": 1.956, "bader_charge_e": 2.0}, "Zr": {"coordination": 6.3, "bond_A": 2.129, "bader_charge_e": 2.68}, "O": {"coordination": 3.2, "bond_A": 2.105, "bader_charge_e": -1.34}}, "mean_anion_shifts_from_fluorite_A": {"tetragonal_along_a": 0.374, "polar_along_c": 0.176, "antipolar_along_c": 0.208}}, "gap_eV": {"r²SCAN+rVV10": 4.26, "HSE06": 5.39}}, "uniform_reversal": {"by the tetragonal structure": {"motion": "The threefold oxygens go back through their fluorite sites, and the same layers end polar.", "no_band_to_a_reversed_state": "In r²SCAN+rVV10 the reversed state relaxed to a structure nearer to the tetragonal phase. It ended 0.28 Å rms from the pure tetragonal phase, with 2 atoms over 0.7 Å from its sites, and 15% of the way to the polar phase.", "barrier_to_the_tetragonal_phase_meV_per_formula_unit": {"r²SCAN+rVV10": 3.8, "HSE06": 4.2}, "r²SCAN+rVV10": {"tetragonal_minimum": "yes", "anions'_mean_travel_against_the_cations_A": 0.158, "effective_charge_of_an_anion_over_that_travel_e": -1.97, "images": {"charge_switched_uC_per_cm2": [0.0, 4.3, 8.4, 12.0, 17.4, 23.1, 28.8], "energy_meV_per_formula_unit": [0.0, 1.3, 3.2, 3.9, 1.6, -3.3, -6.2], "largest_force_left_eV_per_A": 0.03}}, "top": {"r²SCAN+rVV10": {"a_b_c_A": [5.24, 5.054, 5.084], "volume_per_cation_site_A3": 33.66, "by_element": {"Ga": {"coordination": 4.6, "bond_A": 1.926, "bader_charge_e": 2.0}, "Zr": {"coordination": 6.2, "bond_A": 2.127, "bader_charge_e": 2.68}, "O": {"coordination": 3.1, "bond_A": 2.098, "bader_charge_e": -1.34}}, "mean_anion_shifts_from_fluorite_A": {"tetragonal_along_a": 0.344, "polar_along_c": 0.106, "antipolar_along_c": 0.13}}, "gap_eV": {"r²SCAN+rVV10": 4.23, "HSE06": 5.35}}}, "with the layers changing roles": {"motion": "The spacer layers turn polar as the polar ones turn into spacers. Halfway is the Pbcn structure, or the tetragonal one where the antipolar shift vanishes.", "no_band_to_a_reversed_state": "In r²SCAN+rVV10 the reversed state relaxed to a structure nearer to the tetragonal phase. It ended 0.28 Å rms from the pure tetragonal phase, with 2 atoms over 0.7 Å from its sites, and 15% of the way to the polar phase."}, "across the cation planes": {"motion": "The threefold oxygens go on through a plane of cations, by the Pbcm structure. That moves charge the opposite way to the other two routes.", "barrier_meV_per_formula_unit": {"r²SCAN+rVV10": 140.1, "r²SCAN": 152.6, "PBEsol": 136.6, "LDA": 134.9, "HSE06": 169.4}, "polarisation_uC_per_cm2": {"r²SCAN+rVV10": 77.7, "r²SCAN": 78.6, "PBEsol": 77.2, "LDA": 78.8}, "steepest_slope_as_a_field_there_and_back_MV_per_cm": {"r²SCAN+rVV10": [16.0, 12.9], "r²SCAN": [16.7, 14.1], "PBEsol": [15.6, 12.9], "LDA": [15.9, 13.0]}, "reversed_state's_energy_meV_per_formula_unit": {"r²SCAN+rVV10": 22.9, "r²SCAN": 22.0, "PBEsol": 20.4, "LDA": 22.7}, "r²SCAN+rVV10": {"anions'_mean_travel_against_the_cations_A": 0.841, "effective_charge_of_an_anion_over_that_travel_e": -2.0, "images": {"charge_switched_uC_per_cm2": [0.0, 7.9, 17.2, 28.2, 40.7, 54.3, 70.5, 87.4, 105.0, 121.4, 135.2, 147.0, 155.3], "energy_meV_per_formula_unit": [0.0, 6.4, 29.4, 65.9, 99.4, 123.3, 135.3, 140.3, 128.2, 93.7, 59.3, 31.0, 22.9], "largest_force_left_eV_per_A": 0.04}}, "top": {"r²SCAN+rVV10": {"a_b_c_A": [5.241, 4.964, 5.046], "volume_per_cation_site_A3": 32.82, "by_element": {"Ga": {"coordination": 4.8, "bond_A": 1.967, "bader_charge_e": 1.98}, "Zr": {"coordination": 6.3, "bond_A": 2.131, "bader_charge_e": 2.67}, "O": {"coordination": 3.1, "bond_A": 2.098, "bader_charge_e": -1.33}}, "mean_anion_shifts_from_fluorite_A": {"tetragonal_along_a": 0.374, "polar_along_c": 0.64, "antipolar_along_c": 0.627}}, "gap_eV": {"r²SCAN+rVV10": 3.93, "HSE06": 5.04}}}}, "lowest_free_path_found": {"search": "PET-MAD relaxed 2 paths, towards 1 reversed state. The one that was kept, by its r²SCAN+rVV10 top, began as the route across the cation planes, taken by single rows of oxygen. It has 10 high summits in PET-MAD, of which r²SCAN+rVV10 refined 2.", "barrier_meV_per_formula_unit": {"r²SCAN+rVV10": 61.4, "HSE06": 73.0}, "r²SCAN+rVV10": {"barrier_eV_per_cell": 1.96, "barrier_over_the_lowest_uniform_one": 0.44, "rows_of_oxygen_at_the_top": {"under a fifth of the way": 2, "on their way": 3, "over four fifths of the way": 3}}, "top": {"r²SCAN+rVV10": {"a_b_c_A": [5.206, 5.013, 5.095], "volume_per_cation_site_A3": 33.24, "by_element": {"Ga": {"coordination": 5.0, "bond_A": 1.962, "bader_charge_e": 1.99}, "Zr": {"coordination": 6.6, "bond_A": 2.141, "bader_charge_e": 2.68}, "O": {"coordination": 3.3, "bond_A": 2.114, "bader_charge_e": -1.34}}, "mean_anion_shifts_from_fluorite_A": {"tetragonal_along_a": 0.323, "polar_along_c": 0.608, "antipolar_along_c": 0.603}}, "gap_eV": {"r²SCAN+rVV10": 4.07, "HSE06": 5.2}}}, "changes": {"from": "ZrO2, stress-free", "the barrier to uniform reversal across the cation planes, in meV per formula unit": {"r²SCAN+rVV10": 11.0, "r²SCAN": 10.2, "PBEsol": 1.8, "LDA": 4.2, "HSE06": 5.6, "methods_agree_on_the_sign": "too close to tell"}, "the barrier on the lowest free path found, in meV per formula unit": {"r²SCAN+rVV10": 19.2, "HSE06": 32.1, "methods_agree_on_the_sign": "yes among these, but there is no value in r²SCAN, PBEsol and LDA", "note": "The two paths lead to different reversed states, by different routes, which the methods can rank differently. The two paths differ in kind, as only one has its rows in step at its top."}, "the polarisation that reverses across the cation planes, in μC/cm²": {"r²SCAN+rVV10": 11.2, "r²SCAN": 10.8, "PBEsol": 11.0, "LDA": 12.7, "methods_agree_on_the_sign": "yes"}}, "r²SCAN+rVV10_structure_at_the_top_across_the_cation_planes": {"cell_A": [[10.482, 0.0, 0.0], [0.0, 9.928, 0.0], [0.0, 0.0, 10.092]], "fractional_positions": {"Ga": "0.9955 0.0281 0.9659; 0.2256 0.5083 0.2441; 0.5296 0.5027 0.4445; 0.5004 0.7199 0.7210", "Zr": "0.0170 0.0066 0.4672; 0.9865 0.2346 0.2126; 0.9802 0.2390 0.7133; 0.0182 0.5069 0.9591; 0.0110 0.5074 0.4660; 0.9884 0.7383 0.2155; 0.9853 0.7414 0.7131; 0.2345 0.0123 0.2379; 0.2403 0.0226 0.7285; 0.2600 0.2435 0.9781; 0.2682 0.2514 0.4782; 0.2327 0.5157 0.7142; 0.2634 0.7157 0.9783; 0.2664 0.7393 0.4572; 0.5036 0.0102 0.9617; 0.5113 0.0146 0.4723; 0.4775 0.2492 0.2088; 0.4862 0.2534 0.7119; 0.5209 0.5124 0.9774; 0.4869 0.7359 0.2353; 0.7292 0.0132 0.2003; 0.7249 0.0034 0.7230; 0.7646 0.2419 0.9661; 0.7632 0.2311 0.4668; 0.7402 0.5102 0.2159; 0.7321 0.5137 0.7354; 0.7752 0.7497 0.9734; 0.7582 0.7297 0.4837", "O": "0.1194 0.1196 0.0851; 0.1253 0.1581 0.3429; 0.1263 0.1481 0.5918; 0.1226 0.1380 0.8422; 0.0543 0.4177 0.2526; 0.1939 0.4326 0.4930; 0.0491 0.4270 0.7318; 0.2023 0.4288 0.9394; 0.1279 0.6263 0.1016; 0.1264 0.6442 0.3437; 0.1143 0.6468 0.5898; 0.1283 0.6561 0.8424; 0.0539 0.9208 0.2578; 0.2042 0.9297 0.4634; 0.0872 0.9082 0.7043; 0.3129 0.8953 0.9105; 0.3662 0.0957 0.0973; 0.3763 0.1153 0.3471; 0.3756 0.0958 0.5970; 0.3758 0.1321 0.8466; 0.2950 0.3370 0.2205; 0.4524 0.3386 0.4950; 0.3021 0.3268 0.7018; 0.4393 0.3286 0.0049; 0.3876 0.6160 0.0989; 0.3780 0.5847 0.3562; 0.3517 0.6683 0.6238; 0.3824 0.6116 0.8506; 0.2986 0.8211 0.2321; 0.4501 0.8293 0.4414; 0.6189 0.1543 0.0899; 0.6228 0.1331 0.3430; 0.6236 0.1489 0.5988; 0.6175 0.1458 0.8463; 0.5579 0.4295 0.2160; 0.6949 0.4165 0.4437; 0.5526 0.4262 0.7712; 0.7049 0.4318 0.9789; 0.6309 0.6552 0.0943; 0.6309 0.6489 0.3456; 0.6084 0.6230 0.5942; 0.6296 0.6588 0.8485; 0.5463 0.9178 0.1776; 0.6828 0.9130 0.5166; 0.5293 0.9048 0.7526; 0.6881 0.9284 0.9671; 0.8699 0.0978 0.0878; 0.8724 0.0979 0.3414; 0.8721 0.0907 0.5971; 0.8737 0.0976 0.8419; 0.8071 0.3199 0.2033; 0.9404 0.3193 0.4920; 0.7973 0.3227 0.7329; 0.9555 0.3176 0.9751; 0.8826 0.5993 0.0917; 0.8756 0.6106 0.3438; 0.8647 0.5916 0.5976; 0.8795 0.6053 0.8475; 0.8066 0.8289 0.1955; 0.9355 0.8239 0.4931; 0.8053 0.8218 0.7384; 0.9719 0.8426 0.9766"}}, "notes_on_the_results": {"doubts": ["The cell that is listed as the polar phase is strongly distorted, and lies 32% of the way to the tetragonal phase. The other energies count from it.", "On the route across the cation planes, in r²SCAN+rVV10, r²SCAN, PBEsol and LDA, an atom ends on another site than its own, as when it fills a vacancy. That hop is part of the route's energies and of the charge that it moves.", "r²SCAN+rVV10 found no saddle near the free path's top, which was only relaxed across PET-MAD's path, and wasn't relaxed in other functionals.", "The free path's top lies at 2.33 eV a cell in PET-MAD and 1.98 in r²SCAN+rVV10, where an atom has moved 0.63 Å from the path. So the search is a poor guide here, and it wasn't tested that this saddle still joins the two states."]}, "run_times": ["tighter r²SCAN+rVV10 relaxations of the phases in our DFT code, 12 runs (94 atoms): 43 to 126 s each on 8 vCPUs (AMD EPYC, Intel Xeon).", "one route's r²SCAN+rVV10 relaxations and elastic bands in our DFT code, with starts and steps from PET-MAD, 3 runs (94 atoms): 252 to 1,578 s each on 4 vCPUs (AMD EPYC).", "a search for paths with PET-MAD, and its r²SCAN+rVV10 saddles in our DFT code (94 atoms): 1,035 s on 8 vCPUs (AMD EPYC).", "a search for paths with PET-MAD, and its r²SCAN+rVV10 saddles in our DFT code (94 atoms): 1,073 s on 16 vCPUs (AMD EPYC).", "r²SCAN+rVV10 single points in our DFT code, with a search for lower electronic states and Bader charges (94 atoms): 760 s on 16 vCPUs (AMD EPYC).", "the phases, bands and saddle relaxed again in r²SCAN, in our DFT code, with steps from PET-MAD (94 atoms): 645 s on 8 vCPUs (AMD EPYC).", "tighter r²SCAN relaxations of the phases in our DFT code (94 atoms): 1,242 s on 8 vCPUs (Intel Xeon).", "r²SCAN single points in our DFT code, with a search for lower electronic states (94 atoms): 175 s on 16 vCPUs (AMD EPYC).", "the phases, bands and saddle relaxed again in PBEsol, in our DFT code, with steps from PET-MAD (94 atoms): 590 s on 8 vCPUs (AMD EPYC).", "tighter PBEsol relaxations of the phases in our DFT code (94 atoms): 1,185 s on 8 vCPUs (Intel Xeon).", "PBEsol single points in our DFT code, with a search for lower electronic states (94 atoms): 38 s on 16 vCPUs (AMD EPYC).", "the phases, bands and saddle relaxed again in LDA, in our DFT code, with steps from PET-MAD (94 atoms): 544 s on 8 vCPUs (AMD EPYC).", "tighter LDA relaxations of the phases in our DFT code (94 atoms): 117 s on 8 vCPUs (AMD EPYC).", "LDA single points in our DFT code, with a search for lower electronic states (94 atoms): 50 s on 16 vCPUs (AMD EPYC).", "HSE06 single points in our DFT code, with a search for lower electronic states (94 atoms): 54 s on one H200.", "r²SCAN+rVV10 single points in our DFT code, with a search for lower electronic states and Berry phases (94 atoms): 751 s on 8 vCPUs (AMD EPYC).", "r²SCAN single points in our DFT code, with a search for lower electronic states and Berry phases (94 atoms): 314 s on 16 vCPUs (AMD EPYC).", "PBEsol single points in our DFT code, with a search for lower electronic states and Berry phases (94 atoms): 91 s on 16 vCPUs (AMD EPYC).", "LDA single points in our DFT code, with a search for lower electronic states and Berry phases (94 atoms): 100 s on 16 vCPUs (AMD EPYC).", "r²SCAN+rVV10 single points in our DFT code, with a search for lower electronic states, 2 runs (94 atoms): 117 to 119 s each on 8 vCPUs (AMD EPYC)."]}